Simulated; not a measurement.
{"formula": "Ra2NCl", "space_group": "R-3m", "property": "relaxed structure and formation energy", "method": {"name": "r²SCAN+rVV10", "program": "dft", "known_error": "On compounds with a large volume per atom in our tests, it missed measured formation enthalpies by 0.06 eV per atom and volumes by 1.7% on average."}, "notes": ["A learned potential took the relaxation's first steps, and DFT finished it. No distortion of lower symmetry was looked for, except any that an order of spins or orbitals brings, so the crystal may be unstable against one.", "The values with spin–orbit coupling rest on a further run, with no atom moved. All the others leave it out.", "The hull is built from a list of measured and predicted phases of these elements, in the same method. Most of those were relaxed by a learned potential and then loosely by DFT, which in a few left the potential's cell as it was.", "The formation energy is relative to bcc Ra, N₂ molecules and Cl₂ molecules.", "Our list of phases has no other structure of this formula, so none was compared.", "Nearly all the compounds of Ra from which the hull is built are copies of like elements' compounds, so a missing competing phase is likelier than usual.", "Radium has no stable isotope, so this crystal is radioactive.", "The gap in r²SCAN+rVV10 is typically 20 to 30% too narrow, by our tests."], "structure": {"cell": {"a": 4.188, "c": 23.66}, "sites": [["Ra", "6c", 0, 0, 0.2685], ["N", "3a", 0, 0, 0], ["Cl", "3b", 0, 0, 0.5]], "relaxed_in": "r²SCAN+rVV10", "before_relaxation": {"source": "a guess, made by putting other elements into another crystal's structure, with its cell estimated from like compounds, by learned potentials and a fit to DFT's volumes", "space_group": "R-3m", "cell": {"a": 4.247, "c": 23.537}, "sites": [["Ra", "6c", 0, 0, 0.268], ["N", "3a", 0, 0, 0], ["Cl", "3b", 0, 0, 0.5]]}}, "values": {"formation_energy_eV_per_atom": -1.466, "energy_above_hull_meV_per_atom": 0, "cohesive_energy_eV_per_atom": 3.83, "band_gap_eV": 1.12, "gap_is_direct": true, "least_direct_gap_eV": 1.12, "density_g_per_cm3": 6.95, "volume_Å3_per_atom": 29.95, "magnetic_order": "none", "formation_energy_with_spin_orbit_eV_per_atom": -1.468, "band_gap_with_spin_orbit_eV": 1.05, "least_direct_gap_with_spin_orbit_eV": 1.05, "dimensions_of_bonding": 3, "is_polar": false, "nearest_neighbours_Å": {"Ra–N": 2.86, "Ra–Cl": 3.41}, "neighbours": {"Ra": "3 N at 2.86 Å and 3 Cl at 3.41 Å [RaN₃Cl₃ octahedron, angles 76 to 95°]", "N": "6 Ra at 2.86 Å", "Cl": "6 Ra at 3.41 Å"}, "shortest_distances_of_other_pairs_Å": {"Ra–Ra": 3.91}, "lowest_mixture_of_other_formulas": [{"formula": "Ra4N2Cl", "space_group": "R-3m", "share_of_atoms": 0.656, "formation_energy_eV_per_atom": -1.02, "structure_is_by_analogy": true}, {"formula": "RaCl2", "space_group": "Pnma", "share_of_atoms": 0.188, "formation_energy_eV_per_atom": -2.971, "structure_is_by_analogy": true}, {"formula": "Ra2N2Cl", "space_group": "C2/c", "share_of_atoms": 0.156, "formation_energy_eV_per_atom": -1.34, "structure_is_by_analogy": true}], "energy_above_that_mixture_meV_per_atom": -30}, "notes_on_the_results": {"notes": ["Through its 3 N and 3 Cl, Ra shares edges with 12 Ra, and corners with 6 Ra (Ra–N/Cl–Ra 180°).", "The relaxed crystal is itself among the listed phases, one built by analogy with a form of Ba₂NCl.", "No moments survive from a start with parallel spins.", "The band gap is direct, at the zone-boundary point k = (0, 0.5, 1). Here k is in the reciprocal axes of the conventional cell."]}, "run_times": {"relaxation_and_ground_state": ["The learned potential PET-MAD, first guess at the structure, which DFT may not use (4 atoms): 10 s on 4 vCPUs (AMD EPYC).", "r²SCAN+rVV10 single point, 3 runs (4 atoms): from 9 s (50 k-points) to 24 s (100 k-points, spin-polarised) on 4 vCPUs (AMD EPYC), summing to 49 s.", "r²SCAN+rVV10 relaxation (4 atoms, 196 k-points, 7 steps): 58 s on 4 vCPUs (AMD EPYC).", "r²SCAN+rVV10 single point with band energies, 2 runs (4 atoms, 100 k-points): 12 s (bands at 8 k-points) and 16 s (bands at 68 k-points) on 4 vCPUs (AMD EPYC).", "r²SCAN+rVV10+SOC single point with band energies (4 atoms, 50 k-points, bands at 9 k-points): 29 s on 4 vCPUs (AMD EPYC).", "Together these used 12 vCPU-minutes."]}}